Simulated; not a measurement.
{"material": "amorphous SiO₂/largely crystalline HfO₂ with an oxide layer of Be, at 3.6×10¹⁴ cations/cm²", "family": "thinner and thicker dipole layers between amorphous silica and largely crystalline hafnia", "design": {"dopant": "Be", "codopant": null, "share": 50, "cations": 4}, "added_cations_1e14_per_cm2": {"Be": 3.63}, "method": "Learned potentials made this structure. NEP89 quenched the two films, and PET-MAD relaxed them, and then, with every mass set to 25 u, melted the middle of the stack at 5000 K, held it at 3200 K for 4.5 ps, cooled it to 1400 K in 9 ps and then to 100 K, and relaxed it. r²SCAN at 500 eV (PAW, Γ point, dipole correction) then relaxed it for up to 12 steps, towards 0.12 eV/Å. Atoms tagged 0 stayed where the potentials put them, and those tagged 2 moved as one body. The undoped stacks' and crystalline oxides' values were calculated beforehand in the DFT code, with the same PAW files. A threshold shift is the vacuum step of a blank, which is the same stack with a layer of HfO₂, less this stack's. The blank's layer has as many cations as this one. What HSE06 adds to the blank is taken from a blank with eight. No cell was tested for whether bonds still join the silica to the hafnia.", "check_against_measurements": "At this dose the method failed its check. With La, Al and Y, mean shifts from the blank were 0.165 V off, where predicting no shift gives 0.166, though the three came out in the measured order. From the stack with no layer, which wasn't the check's zero, they were 0.05 V off. The measured values were interpolated or scaled from other doses, and the other elements and quantities are unchecked at this one. No measured shift was compared for Be.", "limits": "There is no silicon channel, gate metal or fixed charge, and the layer was put at the interface by hand. The potentials have no explicit long-range electrostatics. PET-MAD's energies favour large dipoles more than r²SCAN's do, so it probably exaggerates differences between layers. The slab's free faces can set its gap. The melt's height is fixed by an assumed volume for each oxide, which the added thickness mostly repeats.", "note": "This is one small glass. Its step scatters from glass to glass by 0.6 to 1.2 V, depending on the layer, so only the mean of many is a prediction. A state's shares are as the DFT code divides it among the atoms, and another division would give other shares.", "zero_of_the_shifts": "The blank only adds HfO₂ to HfO₂, which should shift nothing, yet its vacuum step lies 0.21 ± 0.05 V from that of the stack with no layer, for an unknown cause. So the zero of these shifts is unsure by about that much, and those from the blank were mostly more negative than the measured ones.", "threshold_shift_of_all_cells_V": {"mean": 0.007, "standard_error": 0.064, "cells": 128, "mean_from_the_stack_with_no_layer": 0.22}, "r2SCAN": {"vacuum_step_hafnia_less_silica_eV": -0.425, "slab_gap_eV": 4.489, "highest_filled_state_shares": {"O": 0.95, "Si": 0.0, "Hf": 0.05, "Be": 0.0}, "lowest_empty_state_shares": {"O": 0.4, "Si": 0.0, "Hf": 0.6, "Be": 0.0}, "threshold_shift_V": -1.458, "largest_force_left_eV_per_angstrom": 0.042, "dopants": {"Be": {"effective_coordination_number": 3.06, "oxygen_bond_angstrom": 1.561, "share_of_its_oxygens_on_Si": 0.44, "share_of_its_oxygens_on_Hf": 0.67}}, "Si_O_Si_bridges": 43, "oxygens_on_one_Si": 10, "O_O_bonds": 0}, "structure_from_the_learned_potentials": {"cell_angstrom": [10.5, 10.5, 27.0], "elements": "O O Si O O O O Si O O O Si O O O Si O Si Si O O O O O O O Si O Si Si O O O Si O O Si O Si O Si O O O O Si O O Si O Si O O O O Si O O Si O O Si Si O O Si Si O Si Si O O O Hf O Hf O Hf Hf Hf Hf Hf O O O O O Hf O O O O O O O Hf O Hf O Hf O Hf O O Hf O Hf O Hf O O O Hf O O O O Hf O O O O O Hf O Hf Hf O O O Hf O Hf O O O O Hf O Hf O O O O Be Be O Be Be O O O", "tags": "01110110011110011111010011011001010100000110011000001100011110110000110111122212122222121112121122212221112212111122212212121121121111112222212111111111", "positions_angstrom": [[8.967, 6.445, 8.171], [9.801, 9.265, 13.118], [2.851, 3.716, 11.437], [5.158, 6.786, 9.653], [9.405, 0.626, 8.057], [8.283, 4.845, 12.795], [9.374, 5.006, 10.341], [9.169, 3.607, 6.302], [5.308, 5.463, 5.343], [0.565, 2.791, 14.925], [0.207, 4.374, 18.26], [6.414, 6.546, 10.655], [5.754, 6.934, 12.091], [7.286, 8.563, 7.934], [1.901, 3.538, 7.584], [0.312, 10.279, 12.321], [7.972, 0.272, 10.145], [2.033, 4.407, 8.915], [9.415, 10.4, 9.524], [2.623, 9.562, 9.609], [4.008, 9.13, 7.423], [3.629, 4.73, 9.128], [6.119, 5.39, 7.776], [0.86, 5.498, 8.844], [6.068, 1.642, 11.089], [8.012, 0.862, 12.729], [3.455, 10.267, 8.419], [8.354, 2.794, 11.021], [2.966, 9.325, 11.167], [6.698, 5.622, 6.224], [3.082, 10.198, 5.261], [10.41, 0.229, 10.786], [2.336, 0.606, 7.595], [9.568, 8.219, 14.369], [7.866, 4.524, 5.877], [0.585, 1.088, 13.259], [9.377, 0.523, 6.43], [7.292, 7.122, 5.868], [1.704, 3.716, 5.981], [3.676, 7.601, 5.128], [1.979, 0.696, 6.0], [1.739, 9.546, 12.162], [8.116, 7.39, 14.29], [3.804, 6.419, 7.308], [4.608, 0.813, 8.942], [7.753, 0.886, 14.327], [6.796, 4.973, 10.65], [8.884, 2.026, 5.977], [8.414, 7.812, 8.845], [9.402, 3.874, 7.887], [4.685, 5.792, 8.499], [0.396, 0.261, 5.852], [1.684, 3.729, 10.341], [2.17, 3.498, 12.896], [2.661, 4.949, 5.418], [9.754, 5.168, 8.792], [0.123, 4.007, 5.619], [3.724, 6.878, 13.796], [7.625, 1.381, 11.269], [3.602, 5.163, 11.874], [7.664, 7.463, 10.253], [7.172, 8.71, 6.3], [8.203, 4.38, 11.264], [3.766, 2.488, 10.994], [8.358, 9.813, 5.931], [4.127, 9.036, 5.807], [3.829, 6.07, 5.725], [2.122, 2.226, 5.424], [4.141, 6.729, 12.255], [4.643, 1.196, 10.577], [5.762, 9.239, 5.634], [9.614, 8.819, 9.2], [5.152, 9.068, 16.225], [7.469, 3.022, 16.636], [6.96, 10.075, 14.787], [3.849, 9.314, 20.337], [0.347, 5.432, 21.817], [2.096, 1.477, 21.441], [3.893, 7.497, 15.812], [7.344, 4.069, 20.348], [4.156, 2.848, 16.808], [2.097, 6.729, 21.445], [9.087, 5.48, 19.866], [7.349, 7.877, 21.872], [9.085, 0.229, 19.854], [0.347, 7.875, 21.868], [5.709, 4.262, 16.36], [0.346, 4.066, 20.343], [5.933, 1.85, 17.331], [2.808, 5.552, 15.747], [2.15, 8.534, 16.235], [5.6, 8.199, 20.057], [3.787, 2.832, 14.908], [2.096, 5.479, 19.862], [0.812, 0.849, 16.439], [7.216, 5.446, 14.359], [7.344, 2.624, 21.87], [7.346, 9.315, 20.338], [9.093, 2.953, 20.054], [5.78, 5.724, 17.729], [9.096, 8.199, 20.054], [0.345, 9.314, 20.339], [7.341, 0.182, 21.812], [2.12, 3.245, 17.055], [3.609, 4.584, 14.148], [0.364, 7.342, 14.59], [9.092, 1.479, 21.44], [5.595, 2.953, 20.056], [9.179, 5.657, 17.706], [5.598, 5.481, 19.864], [3.812, 9.336, 18.347], [8.433, 4.811, 15.921], [7.122, 8.417, 15.968], [9.228, 8.876, 15.885], [3.848, 0.18, 21.811], [2.098, 2.95, 20.051], [0.347, 2.623, 21.863], [9.316, 0.068, 17.249], [5.594, 0.23, 19.852], [3.847, 7.874, 21.868], [5.501, 4.754, 13.729], [2.097, 8.2, 20.054], [7.367, 9.744, 17.72], [5.598, 6.728, 21.45], [4.028, 6.728, 17.622], [2.091, 10.105, 17.574], [5.594, 1.475, 21.441], [7.447, 4.376, 18.274], [3.972, 4.3, 18.271], [0.338, 0.182, 21.81], [5.369, 10.47, 17.7], [0.477, 6.576, 17.16], [2.042, 5.167, 17.682], [8.824, 1.921, 17.498], [9.167, 0.774, 15.142], [7.529, 6.953, 17.588], [7.343, 5.433, 21.828], [9.095, 6.73, 21.45], [3.843, 2.622, 21.87], [3.847, 4.066, 20.344], [2.094, 0.227, 19.858], [0.272, 9.534, 18.234], [3.846, 5.432, 21.819], [3.58, 0.933, 17.107], [0.069, 1.281, 14.85], [1.152, 2.542, 13.561], [5.919, 6.742, 15.605], [1.134, 2.426, 16.281], [0.924, 7.496, 15.992], [3.37, 7.784, 11.347], [7.158, 2.324, 14.77], [4.158, 10.4, 11.446]]}, "structure_after_r2SCAN": {"cell_angstrom": [10.5, 10.5, 27.0], "elements": "O O Si O O O O Si O O O Si O O O Si O Si Si O O O O O O O Si O Si Si O O O Si O O Si O Si O Si O O O O Si O O Si O Si O O O O Si O O Si O O Si Si O O Si Si O Si Si O O O Hf O Hf O Hf Hf Hf Hf Hf O O O O O Hf O O O O O O O Hf O Hf O Hf O Hf O O Hf O Hf O Hf O O O Hf O O O O Hf O O O O O Hf O Hf Hf O O O Hf O Hf O O O O Hf O Hf O O O O Be Be O Be Be O O O", "tags": "01110110011110011111010011011001010100000110011000001100011110110000110111122212122222121112121122212221112212111122212212121121121111112222212111111111", "positions_angstrom": [[8.967, 6.445, 8.171], [9.877, 9.062, 13.125], [2.855, 3.632, 11.438], [5.186, 6.768, 9.652], [9.405, 0.626, 8.057], [8.336, 4.697, 12.811], [9.391, 4.946, 10.339], [9.169, 3.607, 6.302], [5.308, 5.463, 5.343], [0.715, 2.57, 14.997], [0.432, 4.076, 18.271], [6.438, 6.504, 10.66], [5.774, 6.86, 12.094], [7.286, 8.563, 7.934], [1.901, 3.538, 7.584], [0.324, 10.139, 12.323], [7.97, 0.224, 10.129], [2.031, 4.401, 8.923], [9.421, 10.378, 9.519], [2.657, 9.489, 9.588], [4.008, 9.13, 7.423], [3.624, 4.736, 9.123], [6.119, 5.39, 7.776], [0.86, 5.498, 8.844], [6.081, 1.527, 11.18], [8.119, 0.714, 12.72], [3.455, 10.267, 8.419], [8.35, 2.714, 11.017], [2.996, 9.227, 11.147], [6.698, 5.622, 6.224], [3.082, 10.198, 5.261], [10.4, 0.158, 10.809], [2.336, 0.606, 7.595], [9.726, 7.983, 14.374], [7.866, 4.524, 5.877], [0.63, 0.924, 13.282], [9.377, 0.523, 6.43], [7.292, 7.122, 5.868], [1.704, 3.716, 5.981], [3.676, 7.601, 5.128], [1.979, 0.696, 6.0], [1.75, 9.429, 12.11], [8.3, 7.106, 14.347], [3.804, 6.419, 7.308], [4.608, 0.813, 8.942], [7.883, 0.661, 14.334], [6.839, 4.936, 10.647], [8.884, 2.026, 5.977], [8.414, 7.812, 8.845], [9.402, 3.874, 7.887], [4.685, 5.792, 8.499], [0.396, 0.261, 5.852], [1.695, 3.685, 10.334], [2.216, 3.326, 12.896], [2.661, 4.949, 5.418], [9.754, 5.168, 8.792], [0.123, 4.007, 5.619], [3.816, 6.73, 13.845], [7.651, 1.293, 11.302], [3.619, 5.063, 11.889], [7.676, 7.445, 10.254], [7.172, 8.71, 6.3], [8.226, 4.304, 11.267], [3.796, 2.439, 10.96], [8.358, 9.813, 5.931], [4.127, 9.036, 5.807], [3.829, 6.07, 5.725], [2.122, 2.226, 5.424], [4.171, 6.628, 12.29], [4.668, 1.133, 10.593], [5.762, 9.239, 5.634], [9.629, 8.806, 9.166], [5.361, 8.812, 16.265], [7.724, 2.716, 16.668], [7.132, 9.813, 14.765], [4.07, 8.989, 20.356], [0.568, 5.108, 21.836], [2.317, 1.153, 21.46], [4.09, 7.252, 15.875], [7.565, 3.745, 20.366], [4.387, 2.584, 16.751], [2.318, 6.405, 21.464], [9.308, 5.155, 19.885], [7.57, 7.553, 21.891], [9.306, -0.095, 19.873], [0.568, 7.551, 21.887], [5.978, 4.024, 16.309], [0.567, 3.742, 20.362], [6.149, 1.589, 17.337], [3.045, 5.292, 15.783], [2.34, 8.267, 16.278], [5.821, 7.875, 20.076], [3.961, 2.621, 14.861], [2.317, 5.154, 19.881], [0.992, 0.59, 16.449], [7.315, 5.141, 14.468], [7.565, 2.3, 21.889], [7.567, 8.991, 20.357], [9.314, 2.629, 20.073], [5.993, 5.428, 17.762], [9.317, 7.875, 20.073], [0.566, 8.99, 20.358], [7.562, -0.142, 21.831], [2.355, 2.967, 17.06], [3.73, 4.372, 14.127], [0.557, 7.154, 14.582], [9.313, 1.154, 21.459], [5.816, 2.628, 20.075], [9.401, 5.356, 17.718], [5.819, 5.157, 19.883], [4.011, 9.073, 18.36], [8.668, 4.498, 15.954], [7.314, 8.167, 15.978], [9.416, 8.653, 15.89], [4.069, -0.145, 21.83], [2.319, 2.626, 20.07], [0.568, 2.298, 21.882], [9.518, -0.214, 17.313], [5.815, -0.094, 19.871], [4.068, 7.55, 21.887], [5.606, 4.582, 13.69], [2.318, 7.875, 20.072], [7.572, 9.469, 17.731], [5.819, 6.404, 21.469], [4.242, 6.441, 17.67], [2.302, 9.853, 17.593], [5.816, 1.151, 21.46], [7.649, 4.06, 18.291], [4.224, 3.987, 18.266], [0.56, -0.142, 21.829], [5.57, 10.217, 17.733], [0.684, 6.282, 17.143], [2.263, 4.879, 17.704], [9.069, 1.646, 17.567], [9.283, 0.578, 15.179], [7.741, 6.649, 17.597], [7.564, 5.108, 21.847], [9.316, 6.406, 21.469], [4.064, 2.298, 21.889], [4.068, 3.742, 20.364], [2.315, -0.097, 19.877], [0.495, 9.249, 18.252], [4.068, 5.108, 21.838], [3.803, 0.676, 17.099], [0.193, 1.069, 14.906], [1.221, 2.367, 13.596], [6.095, 6.497, 15.625], [1.321, 2.166, 16.326], [1.104, 7.256, 16.001], [3.401, 7.691, 11.382], [7.276, 2.095, 14.788], [4.165, 10.324, 11.429]]}, "run_times": ["melt and quench of 2 cells with the learned potential PET-MAD, 64 runs (152 atoms): 2,042 to 4,110 s each on 4 vCPUs (AMD EPYC, Intel Xeon).", "r²SCAN relaxation, 128 runs (152 atoms): 95 to 919 s each on 16 vCPUs (AMD EPYC, Intel Xeon).", "HSE06 single point, 4 runs (152 atoms): 384 to 696 s each on 16 vCPUs (AMD EPYC, Intel Xeon)."]}